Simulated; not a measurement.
{"formula": "HfNbMoZn", "space_group": "P4mm", "property": "Bader charges", "method": {"name": "r²SCAN, with Bader's analysis of the density", "program": "our DFT code", "known_error": "In our tests on over 100 crystals, our DFT code's and VASP's mean charges of an element differed by 0.01 e in the median, and by about 0.3 e at most, in perchlorates, where our DFT code's match a calculation with all the electrons."}, "notes": ["A Bader charge is not an oxidation state: in a salt it's usually smaller, and in an alloy it also counts how the atoms share the space.", "Our own script averages the atoms' charges, and gives any maximum of the density on a bond between two like atoms of a non-metal or metalloid to those atoms.", "Electrons between the atoms, as in an electride, count as an atom's unless the density has a maximum there.", "The values leave out spin–orbit coupling."], "values": {"mean_charges_e": {"Hf": 1.16, "Nb": 0.59, "Mo": -0.9, "Zn": -0.84}, "mean_basin_volumes_Å3": {"Hf": 15.3, "Nb": 16.2, "Mo": 19.9, "Zn": 17.5}}, "structure": {"cell": {"a": 3.322, "c": 6.246}, "sites": [["Hf", "1a", 0, 0, 0], ["Nb", "1a", 0, 0, 0.4888], ["Mo", "1b", 0.5, 0.5, 0.2604], ["Zn", "1b", 0.5, 0.5, 0.7369]], "relaxed_in": "r²SCAN", "starting_structure": "a calculated one from the Alexandria database"}, "ground_state": {"method": "r²SCAN", "program": "our DFT code", "energy_above_hull_meV_per_atom": 34, "magnetic_order": "none"}, "run_times": {"this_property": ["Our DFT code, r²SCAN single point with Bader charges (4 atoms, 3,072 k-points): 30 s on 4 vCPUs (AMD EPYC)."]}}